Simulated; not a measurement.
{"formula": "Sr2In3Al", "space_group": "Cm", "property": "plasma frequency and Fermi velocity", "method": {"name": "r²SCAN", "program": "The DFT code and BoltzTraP2 26.3.1", "known_error": "In our tests on 28 metals, its plasma frequencies missed the measured ones by 13% in the median and were mostly too high, most of all in the magnets Fe and FeSn, at 1.7 and 2.6 times the measured."}, "notes": ["BoltzTraP2 interpolated the bands from 2461 irreducible k-points. The sums over the Fermi surface are at 300 K, without spin–orbit coupling. The plasma frequency is Drude's, unscreened. All electrons are taken to have one mean free path λ, which isn't calculated. Correlations that make electrons heavier are left out."], "caution": "The crystal's structure or ground state is in some doubt; see the notes after the results.", "structure": {"cell": {"a": 11.653, "b": 5.027, "c": 8.132, "beta": 133.9}, "sites": [["Sr", "2a", 0, 0, 0], ["Sr", "2a", 0.0887, 0, 0.5905], ["In", "2a", 0.3757, 0, 0.5647], ["In", "2a", 0.3933, 0, 0.1974], ["In", "2a", 0.706, 0, 0.0261], ["Al", "2a", 0.7081, 0, 0.3912]], "relaxed_in": "r²SCAN", "starting_structure": "a calculated one from the Alexandria database"}, "values": {"plasma_frequency_eV": 2.71, "rms_fermi_velocity_1e5_m_per_s": 5.66, "resistivity_times_mean_free_path_1e-16_ohm_m2": 40.9, "lowest_plasma_frequency_eV": 2.16, "highest_plasma_frequency_eV": 3.24, "resistivity_times_mean_free_path_along_best_axis_1e-16_ohm_m2": 30.4, "resistivity_times_mean_free_path_along_worst_axis_1e-16_ohm_m2": 60.9}, "ground_state": {"method": "r²SCAN", "program": "dft", "energy_above_hull_meV_per_atom": 21, "magnetic_order": "none"}, "notes_on_the_results": {"notes": ["The plasma frequency is 3.24 eV along b, 2.62 at 12° from the normal to the bc plane and 2.16 at 12° from c, with a root mean square of 2.71. On their own k-mesh, these sums have 0.25 states per eV and atom at the Fermi level.", "The resistivity times λ is 30.4 × 10⁻¹⁶ Ω m² along b, 41.7 at 11° from the normal to the bc plane and 60.9 at 11° from c, with a harmonic mean of 40.9.", "The remaining notes are on the crystal's structure and ground state.", "Another structure of this formula, one from the Materials Project in space group P3m1, lies 5 meV per atom below the crystal."]}, "run_times": {"this_property": ["r²SCAN single point with band energies, 7 runs (6 atoms, 256 k-points): from 12 s (bands at 140 k-points) to 41 s (bands at 2,461 k-points) on 16 vCPUs, summing to 2.2 min.", "BoltzTraP2, band interpolation and Boltzmann transport, 4 runs (6 atoms, 4 bands): from 4 s (140 irreducible k-points) to 27 s (2,461 irreducible k-points) on 4 vCPUs (Intel Xeon), summing to 41 s.", "Together these used 38 vCPU-minutes."]}}